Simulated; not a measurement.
{"formula": "Ni3Pd3Ge2Si", "space_group": "P-62m", "property": "relaxed structure and formation energy", "method": {"name": "r²SCAN", "program": "dft", "known_error": "On alloys and other crystals with few anions or none in our tests, it missed measured formation enthalpies by 0.05 eV per atom and volumes by 1.5% on average. Its competing phases and elements may have used any of our builds. Put on one zero, their energies agreed within 0.13 meV per atom in nine of ten, but about one magnetic run in fifty ended in another state."}, "notes": ["A learned potential took the relaxation's first steps, and DFT finished it. No distortion of lower symmetry was looked for, except any that an order of spins or orbitals brings, so the crystal may be unstable against one.", "The hull is built from a list of measured and predicted phases of these elements, in the same method. Most of those were relaxed by a learned potential and then loosely by DFT, which in a few left the potential's cell as it was.", "In our tests the cohesive energies of 22 transition metals missed by 0.4 eV per atom on average, and a compound carries its elements' errors in proportion.", "The states at the Fermi level are averaged over about 0.1 eV.", "Our list of phases has no other structure of this formula, so none was compared."], "structure": {"cell": {"a": 6.198, "c": 3.53}, "sites": [["Ni", "3f", 0.246, 0, 0], ["Pd", "3g", 0.6061, 0, 0.5], ["Ge", "2c", "1/3", "2/3", 0], ["Si", "1b", 0, 0, 0.5]], "relaxed_in": "r²SCAN", "before_relaxation": {"source": "a calculated one from the Open Quantum Materials Database", "space_group": "P-62m", "cell": {"a": 6.346, "c": 3.458}, "sites": [["Ni", "3f", 0.2489, 0, 0], ["Pd", "3g", 0.6083, 0, 0.5], ["Ge", "2c", "1/3", "2/3", 0], ["Si", "1b", 0, 0, 0.5]]}}, "values": {"formation_energy_eV_per_atom": -0.485, "energy_above_hull_meV_per_atom": 22, "cohesive_energy_eV_per_atom": 4.78, "band_gap_eV": 0.0, "states_at_fermi_level_per_eV_per_atom": 0.26, "unenhanced_sommerfeld_coefficient_mJ_per_K2_per_mol_of_atoms": 0.61, "density_g_per_cm3": 9.45, "volume_Å3_per_atom": 13.05, "magnetic_order": "none", "dimensions_of_bonding": 3, "is_polar": false, "nearest_neighbours_Å": {"Ni–Si": 2.33, "Ni–Ge": 2.38, "Pd–Si": 2.44}, "neighbours": {"Ni": "2 Si at 2.33 Å, 2 Ge at 2.38 Å, 2 Ni at 2.64 Å and 6 Pd (4 at 2.77 and 2 at 2.85 Å) [distorted cuboctahedron]", "Pd": "1 Si at 2.44 Å, 4 Ge at 2.60 Å and 6 Ni (4 at 2.77 and 2 at 2.85 Å)", "Ge": "3 Ni at 2.38 Å and 6 Pd at 2.60 Å", "Si": "6 Ni at 2.33 Å and 3 Pd at 2.44 Å"}, "shortest_distances_of_other_pairs_Å": {"Pd–Pd": 3.3, "Ge–Ge": 3.53, "Si–Si": 3.53, "Ge–Si": 3.99}, "lowest_mixture_of_other_formulas": [{"formula": "NiPdGe", "space_group": "P4/nmm", "share_of_atoms": 0.667, "formation_energy_eV_per_atom": -0.437, "structure_is_from": "the Materials Project"}, {"formula": "NiPdSi", "space_group": "P4/nmm", "share_of_atoms": 0.333, "formation_energy_eV_per_atom": -0.648, "structure_is_by_analogy": true}], "energy_above_that_mixture_meV_per_atom": 22}, "notes_on_the_results": {"notes": ["The formation energy is relative to ferromagnetic fcc Ni, fcc Pd (ferromagnetic in r²SCAN, unlike the real metal; the moments lower that metal by about 10 meV per Pd atom), diamond Ge and diamond Si.", "No lower state came from starting with parallel spins.", "Its electrons could fill whole bands, but these overlap the next by at least 1.03 eV."]}, "run_times": {"relaxation_and_ground_state": ["The learned potential PET-OMat, first guess at the structure, which DFT may not use (9 atoms): 8 s on 4 vCPUs (Intel Xeon).", "r²SCAN single point, 5 runs (9 atoms): from 14 s (360 k-points, light settings) to 34 s (896 k-points) on 4 vCPUs (AMD EPYC), summing to 1.9 min.", "r²SCAN relaxation (9 atoms, 396 k-points, 5 steps): 29 s on 4 vCPUs (AMD EPYC).", "r²SCAN single point with band energies (9 atoms, 539 k-points, bands at 184 k-points): 14 s on 16 vCPUs (AMD EPYC).", "Together these used 14 vCPU-minutes."]}}